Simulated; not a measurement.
{"formula": "CrNiSb2", "space_group": "P-3m1", "property": "electric field gradients and quadrupole couplings", "method": {"name": "r²SCAN", "program": "our DFT code", "known_error": "In our tests on 74 crystals, none a known magnet or with a U, 83 quadrupole couplings lay typically 10% from the measured ones, but small ones can be far off, and in four salts with nearly degenerate d orbitals Fe's Mössbauer splittings were mostly 1.6 to 3 times too large."}, "notes": ["The gradients are for atoms at rest. Vzz is the tensor's principal value of largest size. A coupling is the size of eQVzz/h, for the isotope's tabulated quadrupole moment Q (Stone, IAEA, INDC(NDS)-0833, 2021).", "Spin–orbit coupling is left out, which can move the gradients at and beside Sb. In our tests it moved some heavy elements' by next to nothing, and Bi's in Bi₂Se₃ by over half.", "The gradient at Ni is less sure than the known error says. In our repeats of gradients over 0.3 × 10²¹ V/m² that passed our other checks, our DFT code's and VASP's sizes differed by over a quarter at 17 of 48 sites of Ni and 12 of 44 of Ir, against 4% of all others.", "The gradients are those of the magnetic state, whose order, uneven filling of the orbitals or slight distortion can give a site a gradient or an asymmetry that the structure's symmetry forbids. Where it makes a site's atoms differ, the largest is given. An NQR line leaves out the hyperfine field of that order, which would split it.", "The remaining notes are on the crystal's structure and ground state.", "r²SCAN puts the magnetic metals Cr, Fe and Co too low in energy beside many of their compounds, so one that has been made can seem unstable, most of all where that element is among its competing phases.", "r²SCAN can give a metal moments that are too large, or that the real one lacks, and can choose the wrong order."], "caution": "Some of these results are doubtful; see the notes after them.", "structure": {"cell": {"a": 4.026, "c": 5.478}, "sites": [["Cr", "1a", 0, 0, 0], ["Ni", "1b", 0, 0, 0.5], ["Sb", "2d", "1/3", "2/3", 0.2815]], "relaxed_in": "r²SCAN", "starting_structure": "a calculated one from the Alexandria database"}, "values": {"sites": {"Cr": {"Vzz_1e21_V_per_m2": -3.16, "asymmetry": 0.0, "isotope": "53Cr", "quadrupole_coupling_size_MHz": 11.5, "highest_NQR_line_MHz": 5.73}, "Ni": {"Vzz_1e21_V_per_m2": -1.38, "asymmetry": 0.0, "isotope": "61Ni", "quadrupole_coupling_size_MHz": 5.39, "highest_NQR_line_MHz": 2.7}, "Sb": {"Vzz_1e21_V_per_m2": 8.55, "asymmetry": 0.0, "Vzz_axis": "along c", "isotope": "121Sb", "quadrupole_coupling_size_MHz": 112, "highest_NQR_line_MHz": 33.7}}}, "ground_state": {"method": "r²SCAN", "program": "our DFT code", "energy_above_hull_meV_per_atom": 44, "magnetic_order": "antiferromagnetic"}, "notes_on_the_results": {"notes": ["By Löwdin's projections, Sb's p orbital along the axis of Vzz holds 1.14 electrons, and the two across it 1.22 each on average. These counts move charge from anions to cations, so they compare only between sites with like neighbours, and to about 0.03 electron. In our tests an imbalance of under 0.2 electron followed the gradient poorly.", "At Cr and Ni, a coarser mesh of k-points may change the gradient by up to a quarter, or by 0.04 × 10²¹ V/m² where it is small."]}, "run_times": {"this_property": ["Our DFT code, r²SCAN single point with electric field gradients, 2 runs (8 atoms, spin-polarised): 23 s (1,458 k-points) and 50 s (3,087 k-points) on 16 vCPUs (Intel Xeon).", "Our DFT code, r²SCAN single point (8 atoms, 1,734 k-points, spin-polarised): 60 s on 16 vCPUs (Intel Xeon).", "Together these used 35 vCPU-minutes."]}}